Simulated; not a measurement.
{"formula": "Mo3Te4Se2", "space_group": "P3m1", "property": "electric field gradients and quadrupole couplings", "method": {"name": "r²SCAN+rVV10", "program": "dft", "known_error": "In our tests on 74 crystals, 83 quadrupole couplings of various elements lay typically 10% from the measured ones, and within 25% four times in five, though small ones can be far off."}, "notes": ["The gradients are for atoms at rest. Vzz is the tensor's principal value of largest size. A coupling is the size of eQVzz/h, for the isotope's tabulated quadrupole moment Q (Stone, IAEA, INDC(NDS)-0833, 2021). A site's number counts its element's sites in the structure's order.", "Spin–orbit coupling is left out, which can move the gradients at and beside Te. In our tests it moved some heavy elements' by next to nothing, and Bi's in Bi₂Se₃ by over half."], "caution": "The crystal's structure or ground state is in some doubt; see the notes after the results.", "values": {"sites": {"Mo1": {"Vzz_1e21_V_per_m2": -5.39, "asymmetry": 0.0, "Vzz_axis": "along c", "isotope": "95Mo", "quadrupole_coupling_size_MHz": 2.87, "highest_NQR_line_MHz": 0.86}, "Mo2": {"Vzz_1e21_V_per_m2": -8.88, "asymmetry": 0.0, "Vzz_axis": "along c", "isotope": "95Mo", "quadrupole_coupling_size_MHz": 4.72, "highest_NQR_line_MHz": 1.42}, "Mo3": {"Vzz_1e21_V_per_m2": -5.45, "asymmetry": 0.0, "Vzz_axis": "along c", "isotope": "95Mo", "quadrupole_coupling_size_MHz": 2.9, "highest_NQR_line_MHz": 0.87}, "Te1": {"Vzz_1e21_V_per_m2": -19.6, "asymmetry": 0.0}, "Te2": {"Vzz_1e21_V_per_m2": -19.4, "asymmetry": 0.0}, "Te3": {"Vzz_1e21_V_per_m2": -20.3, "asymmetry": 0.0}, "Te4": {"Vzz_1e21_V_per_m2": -19.3, "asymmetry": 0.0}, "Se1": {"Vzz_1e21_V_per_m2": -12.0, "asymmetry": 0.0}, "Se2": {"Vzz_1e21_V_per_m2": -11.3, "asymmetry": 0.0}}}, "structure": {"cell": {"a": 3.457, "c": 21.417}, "sites": [["Mo", "1a", 0, 0, 0], ["Mo", "1a", 0, 0, 0.3479], ["Mo", "1b", "1/3", "2/3", 0.6648], ["Te", "1a", 0, 0, 0.5795], ["Te", "1a", 0, 0, 0.7501], ["Te", "1b", "1/3", "2/3", 0.0853], ["Te", "1b", "1/3", "2/3", 0.9147], ["Se", "1b", "1/3", "2/3", 0.2728], ["Se", "1b", "1/3", "2/3", 0.4232]], "relaxed_in": "r²SCAN+rVV10", "starting_structure": "a calculated one from the Alexandria database"}, "ground_state": {"method": "r²SCAN+rVV10", "program": "dft", "energy_above_hull_meV_per_atom": 38, "magnetic_order": "none"}, "notes_on_the_results": {"notes": ["By Löwdin's projections, Mo1's d orbitals hold 5.49 electrons, and dxy + dx²−y² − (dxz + dyz)/2 − dz² is +0.03, with z along the axis of Vzz; Mo2's d orbitals hold 5.17 electrons, and dxy + dx²−y² − (dxz + dyz)/2 − dz² is −0.04, with z along the axis of Vzz; Mo3's d orbitals hold 5.49 electrons, and dxy + dx²−y² − (dxz + dyz)/2 − dz² is +0.03, with z along the axis of Vzz. These counts move charge from anions to cations, so they compare only between sites with like neighbours, and to about 0.03 electron. A positive imbalance makes Vzz more positive, but uneven p orbitals, which aren't counted, often outweigh it.", "The remaining notes are on the crystal's structure and ground state.", "In r²SCAN+rVV10, a gap as narrow as this crystal's is often half the real one, or less."]}, "run_times": {"this_property": ["r²SCAN+rVV10 single point with electric field gradients (9 atoms, 225 k-points): 34 s on 4 vCPUs (AMD EPYC).", "r²SCAN+rVV10 single point (9 atoms, 225 k-points): 48 s on 4 vCPUs (AMD EPYC).", "Together these used 5.5 vCPU-minutes."]}}